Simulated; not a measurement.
{"material": "Zn₀.₅Cd₀.₅S₀.₈₁₂₅Te₀.₁₈₇₅/GaAs₀.₁₈₇₅P₀.₃₇₅Sb₀.₄₃₇₅ on Ge(110)", "family": "junctions between semiconductors of different families", "design": {"substrate": "Ge", "face": "110", "first": "Zn0.5Cd0.5S0.8125Te0.1875", "second": "GaAs0.1875P0.375Sb0.4375"}, "junction": "Zn₀.₅Cd₀.₅S₀.₈₁₂₅Te₀.₁₈₇₅/GaAs₀.₁₈₇₅P₀.₃₇₅Sb₀.₄₃₇₅ on Ge(110)", "substrate": "Ge", "face": "110", "method": "VASP. Each layer is strained to the substrate's lattice and relaxed in r²SCAN+rVV10. Its band edges are HSE06's, plus the shift that spin–orbit coupling gives the valence edge in r²SCAN. A superlattice of the two, relaxed in r²SCAN, lines them up. An alloy's conduction edge is the centre of its lowest unfolded valley. Its valence edge comes from the centre of its cell's three top levels, split again by the standard three-band formula, with its parents' calculated splitting under this strain and the cell's own strength of spin–orbit coupling.", "check_against_measurements": {"summary": "Against 14 measured junctions between families, the barrier for holes missed by 0.38 eV on average and by up to 0.75. Ten have germanium or its tin alloy as one side, six of them from one laboratory, and all ten steps came out too large in size. Only two join a III–V to a II–VI, and both came out about 0.2 eV too small. The other two, with silicon and copper chloride, came out 0.6 eV too small, and silicon-rich layers were left out of these rules after that was seen. Ten were measured on (001), where the offset depends on the interface's make-up, and all were calculated on (110). Barriers for electrons missed by 0.34 on average, their changes were no better than predicting none, and the gaps weren't scored.", "properties": {"barrier for holes": {"bar": "missed, with values 0.38 eV off on average against a bar of 0.34, though its error in a change is 0.17 where predicting no change has 0.49", "least_change_taken_as_resolved": "0.65 eV"}}, "failed": {"barrier for electrons": "an error in a change of 0.34 eV, against a bar of 0.17 and 0.33 for predicting no change"}}, "limits": "The atoms are at rest and the interfaces abrupt. Each layer is taken as coherent and uniform, whether or not it could be grown so. This method's gaps are mostly too small, by up to about 0.3 eV in cubic III–V compounds, 0.5 in cubic II–VI ones and 0.9 in ZnO, so it can close a narrow gap that is really open. Real interfaces between families mix and dope each other, which is left out. Against the centre of the top levels in cells of 256 atoms, in r²SCAN without spin–orbit coupling, an alloy's valence edge was mostly within 0.04 eV, but up to 0.12 too low in alloys of very unlike anions, whose highest, partly localised level lay up to 0.18 above it. The small cell also mixes the valleys, so the conduction edge can lie 0.3 eV above the cell's lowest level, and is then uncertain by about 0.1.", "definition": "A barrier is the step in energy that a carrier meets in passing from the first layer into the second, as the mean of the superlattice's two interfaces. For electrons it is the second layer's conduction edge less the first's, and for holes the first layer's valence edge less the second's.", "barriers_eV": {"HSE06": {"electrons": 0.415, "holes": -1.292}, "HSE06 with spin–orbit coupling": {"electrons": 0.415, "holes": -1.308}}, "alignment_as_calculated": "of type II, with electrons in the first layer and holes in the second, whose edges lie 0.66 eV apart, though its smaller barrier is near enough to zero for the method's error to change the type", "first_layer": {"material": "Zn0.5Cd0.5S0.8125Te0.1875", "cell": "one special quasirandom structure of 32 atoms", "unstrained_a_by_Vegards_law_A": 5.746, "mean_strain_in_plane_percent": -1.67, "strain_along_growth_axis_percent": 1.2, "mean_tensile_stress_in_plane_GPa": -1.8, "mean_bond_lengths_A": {"Cd–S": 2.528, "Cd–Te": 2.742, "Zn–S": 2.348, "Zn–Te": 2.573}, "band_gap_eV": {"HSE06": 2.067, "HSE06 with spin–orbit coupling": 1.964}, "HSE06_valleys_above_conduction_edge_eV": {"Γ": [0.0], "L": [1.56, 1.63, 1.35, 1.43], "X": [1.73, 1.72, 1.49], "Δ": [1.84, 1.84, 1.6]}, "splitting_of_top_two_valence_bands_from_its_parents_under_this_strain_eV": 0.088, "small_cells_own_highest_level_above_the_valence_edge_eV": 0.067, "structure_before_relaxing": {"cell_A": [[7.99, 0.0, 0.0], [0.0, 11.3, 0.0], [0.0, 0.0, 8.209]], "symbols": ["Zn", "S", "Zn", "S", "Cd", "Te", "Zn", "S", "Zn", "S", "Zn", "S", "Zn", "S", "Cd", "S", "Cd", "S", "Zn", "Te", "Cd", "S", "Cd", "S", "Zn", "S", "Cd", "Te", "Cd", "S", "Cd", "S"], "positions_A": [[0.0, 0.0, 1.026], [0.0, 1.412, 3.078], [1.998, 2.825, 3.078], [1.998, 4.238, 1.026], [0.0, 0.0, 5.13], [0.0, 1.412, 7.183], [1.998, 2.825, 7.183], [1.998, 4.238, 5.13], [0.0, 5.65, 1.026], [0.0, 7.062, 3.078], [1.998, 8.475, 3.078], [1.998, 9.888, 1.026], [0.0, 5.65, 5.13], [0.0, 7.062, 7.183], [1.998, 8.475, 7.183], [1.998, 9.888, 5.13], [3.995, 0.0, 1.026], [3.995, 1.412, 3.078], [5.993, 2.825, 3.078], [5.993, 4.238, 1.026], [3.995, 0.0, 5.13], [3.995, 1.412, 7.183], [5.993, 2.825, 7.183], [5.993, 4.238, 5.13], [3.995, 5.65, 1.026], [3.995, 7.062, 3.078], [5.993, 8.475, 3.078], [5.993, 9.888, 1.026], [3.995, 5.65, 5.13], [3.995, 7.062, 7.183], [5.993, 8.475, 7.183], [5.993, 9.888, 5.13]]}, "structure_after_relaxing": {"cell_A": [[7.99, 0.0, 0.0], [0.0, 11.3, 0.0], [0.0, 0.0, 8.223]], "symbols": ["Zn", "S", "Zn", "S", "Cd", "Te", "Zn", "S", "Zn", "S", "Zn", "S", "Zn", "S", "Cd", "S", "Cd", "S", "Zn", "Te", "Cd", "S", "Cd", "S", "Zn", "S", "Cd", "Te", "Cd", "S", "Cd", "S"], "positions_A": [[0.156, 0.071, 1.278], [0.059, 1.567, 3.044], [1.984, 2.95, 3.077], [2.021, 4.231, 1.038], [0.009, -0.12, 4.936], [0.155, 1.35, 7.259], [2.076, 3.052, 7.186], [1.907, 4.147, 5.111], [0.206, 5.701, 1.047], [0.197, 6.899, 3.111], [1.974, 8.418, 3.081], [1.914, 9.859, 1.229], [0.096, 5.591, 5.103], [0.099, 6.789, 7.154], [1.942, 8.542, 7.266], [2.026, 9.688, 5.008], [3.806, 0.269, 1.078], [3.972, 1.69, 3.167], [6.043, 2.82, 3.177], [5.982, 4.386, 1.134], [3.931, 0.034, 5.091], [3.84, 1.55, 7.126], [5.927, 2.93, 7.044], [6.117, 4.323, 4.966], [3.793, 5.742, 1.05], [3.799, 7.012, 2.983], [6.015, 8.18, 3.155], [6.026, 9.951, 1.067], [3.938, 5.626, 5.091], [3.904, 6.927, 7.275], [6.044, 8.255, 7.127], [5.929, 9.772, 5.113]]}}, "second_layer": {"material": "GaAs0.1875P0.375Sb0.4375", "cell": "one special quasirandom structure of 32 atoms", "unstrained_a_by_Vegards_law_A": 5.77, "mean_strain_in_plane_percent": -2.08, "strain_along_growth_axis_percent": 1.21, "mean_tensile_stress_in_plane_GPa": -3.2, "mean_bond_lengths_A": {"Ga–As": 2.44, "Ga–P": 2.375, "Ga–Sb": 2.585}, "band_gap_eV": {"HSE06": 1.19, "HSE06 with spin–orbit coupling": 1.071}, "HSE06_valleys_above_conduction_edge_eV": {"Δ": [0.35, 0.35, 0.0], "X": [0.46, 0.46, 0.0], "L": [0.4, 0.4, 0.03, 0.03], "Γ": [0.17]}, "splitting_of_top_two_valence_bands_from_its_parents_under_this_strain_eV": 0.141, "small_cells_own_highest_level_above_the_valence_edge_eV": 0.036, "structure_before_relaxing": {"cell_A": [[7.99, 0.0, 0.0], [0.0, 11.3, 0.0], [0.0, 0.0, 8.264]], "symbols": ["Ga", "As", "Ga", "Sb", "Ga", "As", "Ga", "P", "Ga", "As", "Ga", "P", "Ga", "P", "Ga", "P", "Ga", "Sb", "Ga", "Sb", "Ga", "Sb", "Ga", "Sb", "Ga", "Sb", "Ga", "Sb", "Ga", "P", "Ga", "P"], "positions_A": [[0.0, 0.0, 1.033], [0.0, 1.412, 3.099], [1.998, 2.825, 3.099], [1.998, 4.238, 1.033], [0.0, 0.0, 5.165], [0.0, 1.412, 7.231], [1.998, 2.825, 7.231], [1.998, 4.238, 5.165], [0.0, 5.65, 1.033], [0.0, 7.062, 3.099], [1.998, 8.475, 3.099], [1.998, 9.888, 1.033], [0.0, 5.65, 5.165], [0.0, 7.062, 7.231], [1.998, 8.475, 7.231], [1.998, 9.888, 5.165], [3.995, 0.0, 1.033], [3.995, 1.412, 3.099], [5.993, 2.825, 3.099], [5.993, 4.238, 1.033], [3.995, 0.0, 5.165], [3.995, 1.412, 7.231], [5.993, 2.825, 7.231], [5.993, 4.238, 5.165], [3.995, 5.65, 1.033], [3.995, 7.062, 3.099], [5.993, 8.475, 3.099], [5.993, 9.888, 1.033], [3.995, 5.65, 5.165], [3.995, 7.062, 7.231], [5.993, 8.475, 7.231], [5.993, 9.888, 5.165]]}, "structure_after_relaxing": {"cell_A": [[7.99, 0.0, 0.0], [0.0, 11.3, 0.0], [0.0, 0.0, 8.258]], "symbols": ["Ga", "As", "Ga", "Sb", "Ga", "As", "Ga", "P", "Ga", "As", "Ga", "P", "Ga", "P", "Ga", "P", "Ga", "Sb", "Ga", "Sb", "Ga", "Sb", "Ga", "Sb", "Ga", "Sb", "Ga", "Sb", "Ga", "P", "Ga", "P"], "positions_A": [[0.148, 0.038, 1.02], [0.068, 1.331, 3.145], [1.914, 2.924, 3.276], [1.954, 4.267, 1.011], [0.022, -0.105, 5.183], [0.073, 1.306, 7.183], [1.891, 2.876, 7.067], [1.928, 4.295, 5.205], [0.012, 5.934, 0.973], [0.054, 7.116, 3.142], [1.91, 8.643, 3.097], [1.929, 9.812, 1.005], [0.121, 5.782, 5.222], [0.033, 7.139, 7.179], [1.968, 8.51, 7.206], [1.962, 9.818, 5.178], [3.807, -0.126, 1.032], [3.953, 1.333, 3.149], [6.1, 2.755, 3.095], [6.047, 4.274, 0.996], [3.998, -0.274, 5.17], [3.95, 1.327, 7.182], [6.119, 2.696, 7.227], [6.019, 4.262, 5.195], [3.993, 5.81, 0.853], [3.963, 7.097, 3.121], [6.101, 8.511, 3.267], [6.017, 9.833, 1.021], [3.831, 5.659, 5.296], [3.949, 7.138, 7.157], [6.006, 8.391, 7.08], [6.045, 9.827, 5.198]]}}, "superlattice_before_relaxing": {"cell_A": [[7.99, 0.0, 0.0], [0.0, 11.3, 0.0], [0.0, 0.0, 32.963]], "symbols": ["Zn", "S", "Zn", "S", "Cd", "Te", "Zn", "S", "Zn", "S", "Zn", "S", "Zn", "S", "Cd", "S", "Cd", "S", "Zn", "Te", "Cd", "S", "Cd", "S", "Zn", "S", "Cd", "Te", "Cd", "S", "Cd", "S", "Zn", "S", "Zn", "S", "Cd", "Te", "Zn", "S", "Zn", "S", "Zn", "S", "Zn", "S", "Cd", "S", "Cd", "S", "Zn", "Te", "Cd", "S", "Cd", "S", "Zn", "S", "Cd", "Te", "Cd", "S", "Cd", "S", "Ga", "As", "Ga", "Sb", "Ga", "As", "Ga", "P", "Ga", "As", "Ga", "P", "Ga", "P", "Ga", "P", "Ga", "Sb", "Ga", "Sb", "Ga", "Sb", "Ga", "Sb", "Ga", "Sb", "Ga", "Sb", "Ga", "P", "Ga", "P", "Ga", "As", "Ga", "Sb", "Ga", "As", "Ga", "P", "Ga", "As", "Ga", "P", "Ga", "P", "Ga", "P", "Ga", "Sb", "Ga", "Sb", "Ga", "Sb", "Ga", "Sb", "Ga", "Sb", "Ga", "Sb", "Ga", "P", "Ga", "P"], "positions_A": [[0.156, 0.071, 1.278], [0.059, 1.567, 3.044], [1.984, 2.95, 3.077], [2.021, 4.231, 1.038], [0.009, 11.18, 4.936], [0.155, 1.35, 7.259], [2.076, 3.052, 7.186], [1.907, 4.147, 5.111], [0.206, 5.701, 1.047], [0.197, 6.899, 3.111], [1.974, 8.418, 3.081], [1.914, 9.859, 1.229], [0.096, 5.591, 5.103], [0.099, 6.789, 7.154], [1.942, 8.542, 7.266], [2.026, 9.688, 5.008], [3.806, 0.269, 1.078], [3.972, 1.69, 3.167], [6.043, 2.82, 3.177], [5.982, 4.386, 1.134], [3.931, 0.034, 5.091], [3.84, 1.55, 7.126], [5.927, 2.93, 7.044], [6.117, 4.323, 4.966], [3.793, 5.742, 1.05], [3.799, 7.012, 2.983], [6.015, 8.18, 3.155], [6.026, 9.951, 1.067], [3.938, 5.626, 5.091], [3.904, 6.927, 7.275], [6.044, 8.255, 7.127], [5.929, 9.772, 5.113], [0.156, 0.071, 9.502], [0.059, 1.567, 11.267], [1.984, 2.95, 11.3], [2.021, 4.231, 9.262], [0.009, 11.18, 13.159], [0.155, 1.35, 15.482], [2.076, 3.052, 15.409], [1.907, 4.147, 13.334], [0.206, 5.701, 9.271], [0.197, 6.899, 11.334], [1.974, 8.418, 11.304], [1.914, 9.859, 9.452], [0.096, 5.591, 13.326], [0.099, 6.789, 15.377], [1.942, 8.542, 15.489], [2.026, 9.688, 13.231], [3.806, 0.269, 9.301], [3.972, 1.69, 11.39], [6.043, 2.82, 11.401], [5.982, 4.386, 9.358], [3.931, 0.034, 13.315], [3.84, 1.55, 15.35], [5.927, 2.93, 15.267], [6.117, 4.323, 13.189], [3.793, 5.742, 9.273], [3.799, 7.012, 11.206], [6.015, 8.18, 11.379], [6.026, 9.951, 9.29], [3.938, 5.626, 13.314], [3.904, 6.927, 15.498], [6.044, 8.255, 15.351], [5.929, 9.772, 13.336], [0.148, 0.038, 17.467], [0.068, 1.331, 19.592], [1.914, 2.924, 19.723], [1.954, 4.267, 17.457], [0.022, 11.195, 21.629], [0.073, 1.306, 23.63], [1.891, 2.876, 23.513], [1.928, 4.295, 21.652], [0.012, 5.934, 17.42], [0.054, 7.116, 19.589], [1.91, 8.643, 19.544], [1.929, 9.812, 17.452], [0.121, 5.782, 21.668], [0.033, 7.139, 23.626], [1.968, 8.51, 23.653], [1.962, 9.818, 21.624], [3.807, 11.174, 17.479], [3.953, 1.333, 19.596], [6.1, 2.755, 19.542], [6.047, 4.274, 17.443], [3.998, 11.026, 21.617], [3.95, 1.327, 23.629], [6.119, 2.696, 23.674], [6.019, 4.262, 21.642], [3.993, 5.81, 17.3], [3.963, 7.097, 19.568], [6.101, 8.511, 19.713], [6.017, 9.833, 17.468], [3.831, 5.659, 21.742], [3.949, 7.138, 23.603], [6.006, 8.391, 23.526], [6.045, 9.827, 21.645], [0.148, 0.038, 25.725], [0.068, 1.331, 27.85], [1.914, 2.924, 27.981], [1.954, 4.267, 25.716], [0.022, 11.195, 29.888], [0.073, 1.306, 31.888], [1.891, 2.876, 31.772], [1.928, 4.295, 29.91], [0.012, 5.934, 25.678], [0.054, 7.116, 27.847], [1.91, 8.643, 27.802], [1.929, 9.812, 25.71], [0.121, 5.782, 29.927], [0.033, 7.139, 31.884], [1.968, 8.51, 31.911], [1.962, 9.818, 29.883], [3.807, 11.174, 25.737], [3.953, 1.333, 27.854], [6.1, 2.755, 27.8], [6.047, 4.274, 25.701], [3.998, 11.026, 29.875], [3.95, 1.327, 31.887], [6.119, 2.696, 31.932], [6.019, 4.262, 29.9], [3.993, 5.81, 25.558], [3.963, 7.097, 27.826], [6.101, 8.511, 27.972], [6.017, 9.833, 25.726], [3.831, 5.659, 30.001], [3.949, 7.138, 31.862], [6.006, 8.391, 31.785], [6.045, 9.827, 29.903]]}, "superlattice_after_relaxing": {"cell_A": [[7.99, 0.0, 0.0], [0.0, 11.3, 0.0], [0.0, 0.0, 32.963]], "symbols": ["Zn", "S", "Zn", "S", "Cd", "Te", "Zn", "S", "Zn", "S", "Zn", "S", "Zn", "S", "Cd", "S", "Cd", "S", "Zn", "Te", "Cd", "S", "Cd", "S", "Zn", "S", "Cd", "Te", "Cd", "S", "Cd", "S", "Zn", "S", "Zn", "S", "Cd", "Te", "Zn", "S", "Zn", "S", "Zn", "S", "Zn", "S", "Cd", "S", "Cd", "S", "Zn", "Te", "Cd", "S", "Cd", "S", "Zn", "S", "Cd", "Te", "Cd", "S", "Cd", "S", "Ga", "As", "Ga", "Sb", "Ga", "As", "Ga", "P", "Ga", "As", "Ga", "P", "Ga", "P", "Ga", "P", "Ga", "Sb", "Ga", "Sb", "Ga", "Sb", "Ga", "Sb", "Ga", "Sb", "Ga", "Sb", "Ga", "P", "Ga", "P", "Ga", "As", "Ga", "Sb", "Ga", "As", "Ga", "P", "Ga", "As", "Ga", "P", "Ga", "P", "Ga", "P", "Ga", "Sb", "Ga", "Sb", "Ga", "Sb", "Ga", "Sb", "Ga", "Sb", "Ga", "Sb", "Ga", "P", "Ga", "P"], "positions_A": [[0.206, 0.066, 0.98], [0.083, 1.451, 2.888], [1.985, 2.864, 3.007], [1.982, 4.249, 0.99], [0.025, 11.082, 4.795], [0.159, 1.202, 7.163], [2.071, 2.916, 7.125], [1.907, 4.031, 5.061], [0.181, 5.789, 0.935], [0.192, 6.782, 3.102], [1.968, 8.278, 2.957], [1.86, 9.671, 1.042], [0.095, 5.468, 5.068], [0.093, 6.682, 7.1], [1.942, 8.428, 7.159], [2.035, 9.575, 4.883], [3.764, 0.028, 1.278], [3.986, 1.614, 3.225], [6.072, 2.718, 3.109], [6.004, 4.321, 1.065], [3.934, -0.081, 5.116], [3.84, 1.424, 7.138], [5.934, 2.79, 6.979], [6.123, 4.203, 4.912], [3.809, 5.766, 0.845], [3.815, 6.887, 2.898], [6.025, 8.063, 3.077], [6.081, 9.841, 0.988], [3.939, 5.511, 5.018], [3.908, 6.814, 7.202], [6.042, 8.154, 7.035], [5.939, 9.676, 5.021], [0.151, -0.063, 9.419], [0.056, 1.431, 11.197], [1.977, 2.828, 11.222], [2.014, 4.104, 9.186], [-0.001, 10.992, 13.048], [0.069, 1.211, 15.367], [2.075, 2.807, 15.271], [1.919, 4.004, 13.257], [0.2, 5.569, 9.197], [0.194, 6.74, 11.275], [1.968, 8.266, 11.241], [1.902, 9.71, 9.381], [0.081, 5.429, 13.269], [0.056, 6.791, 15.255], [1.928, 8.517, 15.539], [2.013, 9.521, 13.172], [3.796, 0.116, 9.295], [3.96, 1.558, 11.367], [6.033, 2.682, 11.347], [5.98, 4.245, 9.295], [3.916, -0.146, 13.244], [3.834, 1.259, 15.375], [5.84, 2.828, 15.274], [6.099, 4.167, 13.147], [3.795, 5.605, 9.191], [3.789, 6.854, 11.145], [6.009, 8.008, 11.306], [6.024, 9.808, 9.234], [3.943, 5.511, 13.293], [3.938, 6.919, 15.432], [6.05, 8.342, 15.411], [5.914, 9.624, 13.24], [0.12, 0.087, 17.736], [0.064, 1.49, 19.741], [1.925, 3.066, 19.796], [1.983, 4.224, 17.444], [0.011, 11.321, 21.736], [0.074, 1.443, 23.718], [1.89, 3.015, 23.586], [1.923, 4.434, 21.722], [0.046, 5.88, 17.466], [0.074, 7.249, 19.568], [1.932, 8.795, 19.651], [1.958, 9.987, 17.604], [0.126, 5.934, 21.684], [0.04, 7.263, 23.672], [1.973, 8.634, 23.732], [1.957, 9.953, 21.721], [3.818, 11.383, 17.427], [3.954, 1.477, 19.604], [6.096, 2.899, 19.618], [6.012, 4.347, 17.487], [4.002, 11.144, 21.63], [3.956, 1.47, 23.639], [6.127, 2.838, 23.738], [6.027, 4.409, 21.708], [3.955, 5.822, 17.498], [3.951, 7.227, 19.671], [6.094, 8.626, 19.792], [5.982, 9.966, 17.582], [3.829, 5.781, 21.83], [3.949, 7.262, 23.683], [6.008, 8.508, 23.611], [6.047, 9.937, 21.726], [0.155, 0.164, 25.796], [0.073, 1.451, 27.912], [1.929, 3.027, 28.084], [1.961, 4.382, 25.81], [0.035, 11.35, 29.962], [0.123, 1.438, 31.968], [1.916, 3.052, 31.884], [1.928, 4.437, 29.993], [0.02, 6.053, 25.724], [0.055, 7.264, 27.878], [1.926, 8.775, 27.858], [1.94, 9.948, 25.771], [0.124, 5.915, 29.939], [0.053, 7.152, 31.951], [1.966, 8.526, 31.857], [1.963, 9.954, 29.938], [3.811, 11.32, 25.758], [3.962, 1.435, 27.909], [6.102, 2.868, 27.864], [6.047, 4.4, 25.774], [3.998, 11.166, 29.97], [3.937, 1.479, 31.979], [6.134, 2.769, 31.942], [6.03, 4.388, 29.952], [3.992, 5.934, 25.631], [3.977, 7.23, 27.885], [6.103, 8.666, 28.03], [6.018, 9.975, 25.786], [3.838, 5.78, 30.042], [3.931, 7.184, 31.936], [6.01, 8.389, 31.767], [6.054, 9.953, 29.985]]}, "run_times": ["r²SCAN+rVV10 relaxation of a strained layer in VASP, 2 runs (32 atoms): 1,514 to 2,179 s each on 16 vCPUs (AMD EPYC, Intel Xeon).", "r²SCAN and HSE06 levels of a strained layer in VASP, 2 runs (32 atoms): 1,324 to 2,207 s each on 16 vCPUs (AMD EPYC).", "r²SCAN levels of a strained layer, without and with spin–orbit coupling, in VASP, 2 runs (32 atoms): 862 to 1,285 s each on 16 vCPUs (AMD EPYC, Intel Xeon).", "r²SCAN relaxation of the superlattice in VASP (128 atoms): 2,900 s on 60 vCPUs (Intel Xeon)."]}